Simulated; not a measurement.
{"formula": "Cs9InO4", "space_group": "I4/mcm", "property": "core-level shift in X-ray photoemission", "of": {"line": "O 1s", "reference": "IrO₂, in space group 136"}, "method": {"name": "r²SCAN without spin–orbit coupling, with a core electron lifted to the Fermi level on one atom in a supercell of 28 atoms, and the valence electrons relaxed (ΔSCF). Our own script subtracts the reference crystal's result", "program": "VASP 6.6.1", "known_error": "Our only tests on magnets were ten lines of Fe, Co, Ni, NiO, Co₃Sn₂S₂, CuBi₂O₄ and VN (to which r²SCAN gives moments), of which divalent Cu's lay 1.5 eV below the measured one, and the others from 0.7 below to 0.4 above, while in ionic oxides without moments most lines were about 1 eV too high."}, "notes": ["The spins were started in the crystal's ferromagnetic order. The reference, IrO₂, is calculated with no moments allowed, so any shift includes what the moments themselves do.", "A positive shift is a higher binding energy than the reference's. The initial-state part is from the level's depth in the ground state, and the screening part is positive where the hole is screened less well than in the reference. Satellites, vibrations and surfaces are left out.", "The level's depth is from the crystal's own cell, and the screening part from two runs of the supercell with the same settings, with the hole and without. There the hole's atom is a species of its own, and the others may have softer PAW files.", "The reference was calculated at its measured structure."], "caution": "The crystal's structure or ground state is in some doubt; see the notes after the results.", "values": {"binding_energy_from_the_fermi_level_eV": 528.97, "binding_energy_shift_eV": -1.03, "initial_state_part_eV": -1.65, "screening_part_eV": 0.62, "counted_from": "the Fermi level", "reference_counted_from": "the Fermi level"}, "structure": {"cell": {"a": 15.632, "c": 12.847}, "sites": [["Cs", "4c", 0, 0, 0], ["Cs", "8h", 0.0797, 0.5797, 0], ["Cs", "8h", 0.3334, 0.8334, 0], ["Cs", "16j", 0.2738, 0, 0.25], ["In", "4b", 0, 0.5, 0.25], ["O", "16l", 0.0748, 0.5748, 0.3483]], "relaxed_in": "r²SCAN+rVV10", "starting_structure": "a calculated one from the Open Quantum Materials Database"}, "ground_state": {"method": "r²SCAN+rVV10", "program": "our DFT code", "energy_above_hull_meV_per_atom": 0, "magnetic_order": "ferromagnetic", "kind_of_order_is_decided_in_this_method": false}, "notes_on_the_results": {"notes": ["The remaining notes are on the crystal's structure and ground state.", "The magnetic order is undecided, since a rougher run with opposed spins, which are slight within the atomic spheres, ended near or below parallel spins and wasn't followed up. DFT often gives a metal weak moments that the real one lacks, so this one's may not be real."]}, "run_times": {"this_property": ["VASP, r²SCAN ground state with its core levels, 2 runs: 61 s (6 atoms, 1,408 k-points) and 2.0 h (28 atoms, 4×4×4 k-mesh, spin-polarised) on 16 vCPUs.", "VASP, r²SCAN ΔSCF core-level binding energy from a ground state and a core-hole run, 2 runs: 15 min (48 atoms, 75 k-points) and 53 min (28 atoms, 3×3×3 k-mesh, spin-polarised) on 16 vCPUs (Intel Xeon).", "Together these used 51 vCPU-hours.", "Its runs, timed or not, include those on its reference."]}}